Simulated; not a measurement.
{"formula": "La2PdAgSb4", "space_group": "P-4m2", "property": "plasma frequency and Fermi velocity", "method": {"name": "r²SCAN+rVV10", "program": "The DFT code and BoltzTraP2 26.3.1", "known_error": "In our tests on 28 metals, its plasma frequencies missed the measured ones by 13% in the median and were mostly too high, most of all in the magnets Fe and FeSn, at 1.7 and 2.6 times the measured."}, "notes": ["BoltzTraP2 interpolated the bands from 4356 irreducible k-points. The sums over the Fermi surface are at 300 K, without spin–orbit coupling. The plasma frequency is Drude's, unscreened. All electrons are taken to have one mean free path λ, which isn't calculated. Correlations that make electrons heavier are left out."], "structure": {"cell": {"a": 4.452, "c": 10.421}, "sites": [["La", "2g", 0, 0.5, 0.2537], ["Pd", "1a", 0, 0, 0], ["Ag", "1b", 0.5, 0.5, 0], ["Sb", "1c", 0.5, 0.5, 0.5], ["Sb", "1d", 0, 0, 0.5], ["Sb", "2g", 0, 0.5, 0.8426]], "relaxed_in": "r²SCAN+rVV10", "starting_structure": "a calculated one from the Open Quantum Materials Database"}, "values": {"plasma_frequency_eV": 4.01, "rms_fermi_velocity_1e5_m_per_s": 5.37, "resistivity_times_mean_free_path_1e-16_ohm_m2": 18.5, "lowest_plasma_frequency_eV": 2.44, "highest_plasma_frequency_eV": 4.6, "resistivity_times_mean_free_path_along_best_axis_1e-16_ohm_m2": 14.7, "resistivity_times_mean_free_path_along_worst_axis_1e-16_ohm_m2": 38.0}, "ground_state": {"method": "r²SCAN+rVV10", "program": "dft", "energy_above_hull_meV_per_atom": 28, "magnetic_order": "none"}, "notes_on_the_results": {"notes": ["The plasma frequency is 4.60 eV in the ab plane and 2.44 along c, with a root mean square of 4.01. On their own k-mesh, these sums have 0.55 states per eV and atom at the Fermi level.", "The resistivity times λ is 14.7 × 10⁻¹⁶ Ω m² in the ab plane and 38.0 along c, with a harmonic mean of 18.5."]}, "run_times": {"this_property": ["r²SCAN+rVV10 single point with band energies (8 atoms, 256 k-points, bands at 50 k-points): 24 s on 4 vCPUs (AMD EPYC).", "r²SCAN+rVV10 single point with band energies, 12 runs (8 atoms, 256 k-points): from 13 s (bands at 105 k-points) to 61 s (bands at 1,650 k-points) on 16 vCPUs (AMD EPYC), summing to 7.2 min.", "BoltzTraP2, band interpolation and Boltzmann transport, 5 runs (8 atoms, 5 bands): from 3 s (50 irreducible k-points) to 23 s (1,650 irreducible k-points) on 4 vCPUs (AMD EPYC), summing to 41 s.", "BoltzTraP2, band interpolation and Boltzmann transport (8 atoms, 5 bands, 4,356 irreducible k-points): 2.0 min on 32 vCPUs (AMD EPYC).", "Together these used 3.1 vCPU-hours."]}}